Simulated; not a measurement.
{"formula": "C10H7N5O2", "space_group": "Cc", "property": "refractive index and optical absorption", "method": {"name": "r²SCAN+rVV10 by independent particles, moved to HSE06's gap, without excitons, local fields, phonons or spin–orbit coupling", "program": "dft", "known_error": "In our tests on three crystals of molecules or rare-gas atoms the refractive index was 6 to 9% too high, partly because their relaxed cells are denser than the measured ones."}, "notes": ["Local fields, which are strong in a molecule or a molecular ion, would lower the index most along its bonds, and can halve the birefringence, though they hardly changed a carbonate's.", "The onsets rest on HSE06's gap, which is too narrow in such crystals, and leave out excitons, which lower a real edge and so take back much of that error, or reverse it. In our two tests, that gap lay 0.3 and 0.4 eV above the measured edge of absorption."], "caution": "The crystal's structure or ground state is in some doubt; see the notes after the results.", "values": {"refractive_index_at_long_wavelengths": 1.89, "electronic_permittivity": 3.58, "refractive_index_at_589_nm": 2.03, "refractive_index_at_589_nm_by_polarisation": {"at 24° from a": 1.58, "at 27° from c": 2.17, "along b": 2.26}, "birefringence_at_long_wavelengths": 0.548, "birefringence_at_589_nm": 0.685, "abbe_number": null, "onset_of_direct_absorption_at_1_per_μm_eV": 2.4, "onset_above_band_gap_eV": 0.02, "onset_of_direct_absorption_at_10_per_μm_eV": 3.49, "direct_absorption_at_589_nm_per_μm": 0, "efficiency_of_an_ideal_solar_cell_0.5_μm_thick_by_direct_absorption_percent": 13.4}, "structure": {"cell": {"a": 3.623, "b": 26.749, "c": 10.02, "beta": 93.35}, "sites": [["C", "4a", 0, 0.0415, 0], ["C", "4a", 0.0489, 0.1286, 0.054], ["C", "4a", 0.0668, 0.2139, 0.6546], ["C", "4a", 0.1233, 0.0788, 0.087], ["C", "4a", 0.2385, 0.3959, 0.3457], ["C", "4a", 0.2608, 0.1676, 0.2748], ["C", "4a", 0.3083, 0.4454, 0.3812], ["C", "4a", 0.359, 0.3587, 0.4332], ["C", "4a", 0.4199, 0.2136, 0.3061], ["C", "4a", 0.4243, 0.2383, 0.1823], ["H", "4a", 0.0576, 0.0028, 0.0231], ["H", "4a", 0.0887, 0.3868, 0.2523], ["H", "4a", -0.0067, 0.1038, 0.3268], ["H", "4a", 0.202, 0.1369, 0.4547], ["H", "4a", 0.2896, 0.0688, 0.1761], ["H", "4a", 0.3049, 0.3198, 0.4101], ["H", "4a", 0.5162, 0.2273, 0.4031], ["O", "4a", 0.236, 0.4716, 0.8249], ["O", "4a", 0.4889, 0.0271, 0.6899], ["N", "4a", 0.1851, 0.175, 0.6303], ["N", "4a", 0.1704, 0.4848, 0.2925], ["N", "4a", 0.185, 0.1675, 0.138], ["N", "4a", 0.1936, 0.1284, 0.3558], ["N", "4a", 0.2803, 0.2113, 0.0799]], "relaxed_in": "r²SCAN+rVV10", "starting_structure": "a measured one from the Crystallography Open Database"}, "ground_state": {"method": "r²SCAN+rVV10", "program": "dft", "energy_above_hull_meV_per_atom": 393, "magnetic_order": "none"}, "notes_on_the_results": {"notes": ["Every transition is moved up by 0.81 eV, which makes the least direct gap 2.40 eV, as in HSE06. The band gap in HSE06 is 2.38 eV, and without phonons nothing is absorbed between the two.", "The transition across r²SCAN+rVV10's least direct gap, at Γ, is weak: its Kane energy 2|p|²/m is 0.07 eV, as a mean over polarisations. That is summed over the 2 transitions within about 0.03 eV of the lowest. The first transition at that point whose mean Kane energy is 1 eV or more lies 1.09 eV higher.", "Some polarisation reaches 1 per μm at 2.40 eV, and at 3.58 eV all of them do, a spread of 1.18 eV. The first polarisation lies at 23° from c and the last at 40° from a, 70° apart. In between, the strongest absorption falls back to 0.00 per μm, at 3.40 eV.", "Up to 9 eV, the mean ε₂, smoothed by 0.1 eV, has 6 peaks, of which the lowest in energy and the most prominent are 0.53 at 2.9 eV, 5.8 at 3.6 eV, 3.5 at 5.2 eV and 3.9 at 6.6 eV.", "The mean index rises by 0.0735 from 656 to 486 nm, for an Abbe number of 14.0, which doesn't count, since the crystal absorbs at or near those wavelengths.", "Sunlight (AM1.5G) offers 7.8 mA/cm² above the band gap of 2.38 eV, of which a film 500 nm thick on a mirror, with no reflection at its front, absorbs 7.0. With only the radiative loss of a perfect absorber with that gap, a film's efficiency would be 13.4%.", "The remaining notes are on the crystal's structure and ground state.", "Its volume ends 7% smaller than in the measured structure from which it began. The calculation leaves out thermal and zero-point expansion.", "In our tests on crystals of molecules, so narrow a gap in r²SCAN+rVV10 was typically 25 to 40% narrower than HSE06's, which may itself be too narrow."]}, "run_times": {"this_property": ["HSE06 single point with band energies (48 atoms, 45 k-points, bands at 6 k-points): 67 s on 32 vCPUs (Intel Xeon).", "r²SCAN+rVV10 single point with independent-particle optics (48 atoms, 48 k-points, 24-point k-mesh for the optics, 201 bands, k·p interpolation between the k-points): 38 s on 16 vCPUs (AMD EPYC).", "r²SCAN+rVV10 single point with independent-particle optics (48 atoms, 48 k-points, 1 k-point for the optics, 63 empty bands): 38 s on 16 vCPUs (AMD EPYC).", "Together these used 56 vCPU-minutes."]}}